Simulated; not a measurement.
{"formula": "InSb2Se3", "space_group": "P-3m1", "property": "optical response and colour of a metal", "method": {"name": "r²SCAN+rVV10", "program": "dft", "known_error": "In our tests on 21 metals, its reflectance near 633 nm missed the measured one by 4 percentage points in the median, but by 19 to 28 in copper, TiN and AuAl₂, and in an earlier test by 38 in VN."}, "notes": ["The spectrum is that of independent particles, without local fields or spin–orbit coupling. The free electrons' damping isn't calculated, but taken as 0.1 eV. The transitions between bands are smeared by 0.1 eV, and their lifetimes, which would smooth peaks and dips, are left out.", "A reflectance is a flat surface's at normal incidence, and the colour is that of its mirror reflection in daylight. They and ε are means over polarisations. The film is free-standing and has that mean ε, and the sunlight is AM1.5G. The sphere is far smaller than the wavelength, and a value for a range is a mean over photon energy. The dip is the lowest clear local minimum from 390 to 750 nm, and its place is only rough.", "Local fields would change ε most for light polarised perpendicular to its layers.", "The remaining notes are on the crystal's structure and ground state.", "The ground state's two gaps alone don't show whether spin–orbit coupling has inverted the bands."], "caution": "Some of these results are doubtful; see the notes after them.", "values": {"unscreened_plasma_energy_of_free_electrons_eV": null, "polarisation_of_plasmon_and_onset": "none, as they are those of the mean ε", "lowest_plasmon_eV": null, "interband_onset_eV": null, "reflectance_percent": {"450 nm": 48, "550 nm": 43, "633 nm": 46, "650 nm": 47}, "permittivity_at_633_nm": {"ε1": 13, "ε2": 17}, "dip_in_reflectance": {"wavelength_nm": 530, "reflectance_percent": 43}, "interband_ε2": {"0.5 eV": 5.5, "0.75 eV": 2.8, "1 eV": 5.7, "1.25 eV": 8.6, "1.5 eV": 12, "2 eV": 16, "3 eV": 21, "5 eV": 5.8}, "colour_CIELAB": {"L*": 72, "a*": 4, "b*": -4, "C*": 6}, "sunlight_absorbed_by_an_opaque_piece_percent": 55, "daylight_through_a_10_nm_film_percent": 28, "width_of_hyperbolic_range_eV": 0.0, "absorption_of_a_small_sphere_in_water_um2_per_um3": {"400 to 700 nm": 7.8, "700 to 1350 nm": 2.0}, "mean_interband_ε2_from_800_to_2500_nm": 6.5}, "structure": {"cell": {"a": 4.046, "c": 23.286}, "sites": [["In", "2c", 0, 0, 0.1202], ["Sb", "2d", "1/3", "2/3", 0.2771], ["Sb", "2d", "1/3", "2/3", 0.5349], ["Se", "2c", 0, 0, 0.3428], ["Se", "2d", "1/3", "2/3", 0.0649], ["Se", "2d", "1/3", "2/3", 0.8024]], "relaxed_in": "r²SCAN+rVV10", "starting_structure": "a calculated one, made by putting other elements into a structure from the Materials Project or the Crystallography Open Database and relaxing it with the learned potential PET-OMat"}, "ground_state": {"method": "r²SCAN+rVV10", "program": "dft", "energy_above_hull_meV_per_atom": 26, "magnetic_order": "none"}, "notes_on_the_results": {"notes": ["In this method it is a semimetal, whose few free carriers depend on how the Fermi level is smeared. Their plasma energy comes out about 0.3 eV (0.2 across c and 0.3 along c), which is too rough to count as a value, and the plasmon gets none either.", "Up to 8 eV, the mean ε₂ of the transitions between bands has local peaks of 18 at 1.9 eV and 23 at 3.3 eV. It is already over 1 at 0.3 eV, the lowest energy that is looked at, so no onset is given.", "At 633 nm, depending on the polarisation, it reflects 49% across c and 42% along c, a contrast of 7 points.", "The absorption of a small sphere of it in water has no strong, clear peak between 0.5 and 5 eV, but rises to 91 μm² per μm³ by 5 eV. The sphere's plasmon needs ε₁ near −3.5 and a small ε₂.", "From 6.37 eV to 7.74 eV, ε₁ is negative for one polarisation and positive for another, and that is the widest of several such stretches. But to count as hyperbolic it has to be larger in size than ε₂ in both, and no such range is 0.05 eV wide. Within that stretch it comes nearest at 7.43 eV, where ε is −0.70 + 3.9i across c and 0.81 + 4.5i along c.", "The remaining notes are on the crystal's structure and ground state.", "The ground state's bands, in r²SCAN+rVV10, touch or overlap only slightly, and that functional can close a real gap."]}, "run_times": {"this_property": ["r²SCAN+rVV10 single point with independent-particle optics (12 atoms, 144 k-points, 90 empty bands): 33 min on 4 vCPUs (AMD EPYC)."]}}